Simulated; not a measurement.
{"formula": "Mn2Fe", "space_group": "I4/mmm", "property": "magnetic ground state among collinear orders", "method": {"name": "r²SCAN", "program": "dft", "known_error": "On metals of V to Ni other than oxides and halides in our tests, it told rightly whether a magnet has a net moment or is an antiferromagnet in 82 of 96, made strong magnets' net moments 14% too large on average, and gave moments to 13 of 22 that have no magnetic order. Its competing phases and elements may have used one too. Put on one zero, their energies agreed within 0.13 meV per atom in nine of ten, but about one magnetic run in fifty ended in another state."}, "notes": ["The moments are spins alone, and a site's is that within a sphere whose radius is about 0.4 of its atom's shortest bond.", "r²SCAN puts the magnetic metals Cr, Fe and Co too low in energy beside many of their compounds, so one that has been made can seem unstable, most of all where that element is among its competing phases.", "r²SCAN can give a metal moments that are too large, or that the real one lacks, and can choose the wrong order.", "r²SCAN's large moments on Mn made several metals' volumes over 5% too large in our tests."], "caution": "Some of these results are doubtful; see the notes after them.", "values": {"magnetic_order": "antiferromagnetic", "kind_of_order_is_decided_in_this_method": true, "net_moment_μB_per_formula_unit": 0.0, "site_moments_μB": {"Mn": [3.31, -3.31], "Fe": [2.89, -2.89]}, "list_of_orders": [{"order": "the ground state's order (spins opposed in all of the Mn–Mn pairs at 2.55 Å, none of the Fe–Mn pairs at 2.57 Å and all at 2.93 Å)", "energy_meV_per_magnetic_atom": -266}, {"order": "spins opposed in all of the Mn–Mn pairs at 2.55 Å, half of the Fe–Mn pairs at 2.57 Å and half at 2.93 Å", "energy_meV_per_magnetic_atom": -195}, {"order": "spins opposed in half of the Mn–Mn pairs at 2.55 Å, half of the Fe–Mn pairs at 2.57 Å and none at 2.93 Å", "energy_meV_per_magnetic_atom": -140}, {"order": "parallel spins", "energy_meV_per_magnetic_atom": 0}, {"order": "Fe opposed to Mn (spins opposed in none of the Mn–Mn pairs at 2.55 Å, all of the Fe–Mn pairs at 2.57 Å and all at 2.93 Å)", "energy_meV_per_magnetic_atom": 5.7}]}, "structure": {"cell": {"a": 2.974, "c": 8.809}, "sites": [["Mn", "4e", 0, 0, 0.3323], ["Fe", "2a", 0, 0, 0]], "relaxed_in": "r²SCAN", "starting_structure": "a calculated one from the Alexandria database"}, "ground_state": {"method": "r²SCAN", "program": "dft", "energy_above_hull_meV_per_atom": 50}, "notes_on_the_results": {"notes": ["By their coarse meshes of k-points, the list's energies can be several meV off.", "The crystal's relaxation moved far from the starting structure.", "The crystal's relaxation began in space group C2/m with 6 atoms in the primitive cell, and ended within 0.03 Å of the higher symmetry of space group I4/mmm.", "Spins are opposed in all of the Mn–Mn pairs at 2.55 Å and in none of the Fe–Mn pairs at 2.57 Å. The spins form (001) layers 1.5 Å apart, three up and three down.", "This is the lowest state found from 57 collinear starts. The list's distances and energies, per Mn or Fe atom, are from rougher runs with fewer k-points, on one structure close to the final one. With the two compared states relaxed and with the full k-points, this state lies 100 meV per Mn or Fe atom below the state that parallel spins led to. Some spins of a parallel start turned over by themselves, so there is no relaxed parallel state to compare with. The list leaves out further states, from −129 up."]}}